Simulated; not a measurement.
{"material": "Two layers of GaS, parallel, under a vertical pressure of 1 GPa", "series": ["Two layers of GaS, parallel: the vertical pressure changes"], "method": "Plane-wave PAW DFT in VASP, with static nuclei and a dipole correction, for a free-standing stack. It's relaxed in r²SCAN+rVV10 at 480 eV and 12×12 k-points, and again in each of rev-vdW-DF2, optB86b-vdW and LDA, on that method's own lattice. The lattice is the lone layer's. HSE06-D3(BJ) gives single points on the r²SCAN+rVV10 structures, at 350 eV and 9×9 k-points. Levels are generalised Kohn–Sham ones, on the mesh and the lines of symmetry, or for HSE06 on its mesh and at the main method's edges and valleys. Spin–orbit coupling is left out unless it's named, and starts with spin were tried in r²SCAN+rVV10. Each layer's type of structure is assumed, and it may never have been made in that form. The whole upper layer is shifted along the cell's long diagonal, and at each shift only its mean place in the plane is held. Each stacking keeps its symmetry, which in the hollows is threefold. Barriers and stresses are read from a Fourier series through those energies and slopes. The pressure is a constant force on the outermost atoms, whose work the energies include. Real bilayers switch by moving their walls, so the barrier gives no coercive field. The FFT grids are set by hand, so that compared runs share them, and VASP warns wherever one is under its accurate size.", "definitions": "In the eclipsed stacking the facing anions lie over each other, and the hollow ones are a third and two thirds of the cell's long diagonal from it. A stacking's letters are its planes' sites from the bottom, with capitals for the anions and a space between layers. Two layers are parallel if the sites run the same way from the first plane of each to its second. The binding energy is against the layers alone on the same lattice, per area of one interface, and a spacing is between the facing planes of atoms. The potential's step is the electrostatic potential in the vacuum above less that below, and so is positive where the dipole points up. An electron's vacuum level is that much higher below than above. The polarisation is the dipole per area, which is ε₀ times the step. The moved electrons are those that cross the middle of a gap as the layers are put together.", "known_errors": ["Against measurements, r²SCAN+rVV10's mean absolute error, as a share of their mean, is 16% for the steps of BN's and four dichalcogenides' parallel stacks of 2 to 6 layers (chiefly Wang et al., arXiv:2108.07659, and Cao et al., arXiv:2407.20303; 14 values, mostly too low; 18% in changes between like cases, with 13 of 16 the right way; mark met); 2.8% for a BN bilayer's steps up to 1.7 GPa (arXiv:2609.30491; 5 values, mostly too high; 13% in changes between like cases, with 10 of 10 the right way; mark met); 6% for the splittings at K between the layers of WSe₂ (2 values; 36% in changes between like cases, with 1 of 1 the right way; mark met); 7% for bilayers' shear modes (10 values, mostly too low; 29% in changes between like cases, with 4 of 4 the right way; mark met); 6% for their breathing modes (7 values, mostly too low; 48% in changes between like cases, with 5 of 5 the right way; mark met); 51% for a shear wall's width in WS₂ (Weston et al., arXiv:1911.12664, who don't define it; 1 value, too high; mark missed); 0.3% for hexagonal layers' lattice constants, against their bulk crystals' (11 values, mostly too high; 2.2% in changes between like cases, with 53 of 53 the right way; mark met); 1.6% for the distances between layers' middles, against their bulk crystals' (13 values, mostly too high; 3.4% in changes between like cases, with 67 of 67 the right way; mark met). The marks are our own, and were set beforehand.", "Barriers and binding energies weren't checked against measurements. In an early sample of these bilayers, the bridge's energy differs from the RPA's by 6% (40 cases, and 30% at worst) in r²SCAN+rVV10, and by 77% (40 cases, mostly above, and 124% at worst) in HSE06-D3(BJ). Neither the RPA nor HSE06-D3(BJ) has its own spacings, on which that energy depends steeply.", "The LDA has no long-range dispersion. Its binding energies in an early sample of bilayers differ from r²SCAN+rVV10's by 34% (144 cases, mostly below, and 50% at worst).", "In an early sample, Quantum ESPRESSO differs from VASP by 7% (47 cases, mostly below, and at worst −9.9 against +1.9 mV) in the step, and 11% (56 cases, mostly below, and 18% at worst) in the bridge's energy. Each such percentage is the sum of the differences' sizes over the sum of the values'. A later case can differ by more than the sample's worst.", "A Janus layer's own step differs between the codes through Quantum ESPRESSO's potentials, which were made for PBE. In one MoSSe layer its step is 11% under VASP's with PseudoDojo's and 5% over with SG15's, while harder potentials move VASP's by under 2%.", "Band edges and gaps weren't checked against measurements. These methods' gaps, HSE06's included, are usually under a free layer's quasiparticle gap."], "layers_from_the_bottom": [{"layer": "GaS", "structure": "of GaSe's type", "r²SCAN+rVV10": {"own_lattice_constant_A": 3.576, "strain_percent": 0.0, "size_of_its_own_step_V": 0.0}}], "symmetry": "The two hollow stackings are each other's mirror images, with the same energy and opposite dipoles. So only the first is listed, and the bridge and the eclipsed stacking have no vertical dipole.", "lattice_constant_A": {"r²SCAN+rVV10": 3.576, "rev-vdW-DF2": 3.6, "optB86b-vdW": 3.592, "LDA": 3.532}, "stackings": {"first hollow": {"sites": "AbbA BccB", "spacing_A": {"r²SCAN+rVV10": 3.035, "rev-vdW-DF2": 2.965, "optB86b-vdW": 2.968, "LDA": 2.858}, "potential's_step_mV": {"r²SCAN+rVV10": -15.5, "rev-vdW-DF2": -23.1, "optB86b-vdW": -22.5, "LDA": -32.5, "HSE06-D3(BJ)": -11.2}, "upward_force_left_on_the_upper_layer_eV_per_A_per_cell": {"HSE06-D3(BJ)": -0.077}, "electrons_moved_up_1e12_per_cm2": {"r²SCAN+rVV10": [0.79]}, "rise_of_the_mean_potential_at_the_atoms_between_the_layers_mV": {"r²SCAN+rVV10": -15.9, "rev-vdW-DF2": -23.1, "rev-vdW-DF2 with spin–orbit coupling": -23.2, "optB86b-vdW": -22.2, "LDA": -33.5, "HSE06": -11.2}, "shear_mode_of_rigid_layers_per_cm": {"r²SCAN+rVV10": 19.8, "rev-vdW-DF2": 20.1, "optB86b-vdW": 20.1, "LDA": 21.5}, "breathing_mode_of_rigid_layers_per_cm": {"r²SCAN+rVV10": 37.6, "rev-vdW-DF2": 37.6, "optB86b-vdW": 37.7, "LDA": 38.5}, "gap_eV": {"r²SCAN+rVV10": 2.289, "rev-vdW-DF2": 1.977, "rev-vdW-DF2 with spin–orbit coupling": 1.975, "optB86b-vdW": 2.012, "LDA": 1.855, "HSE06": 2.764}, "valence_and_conduction_edges_against_the_vacuum_above_eV": {"r²SCAN+rVV10": [-6.117, -3.828], "rev-vdW-DF2": [-6.074, -4.098], "rev-vdW-DF2 with spin–orbit coupling": [-6.072, -4.097], "optB86b-vdW": [-6.049, -4.037], "LDA": [-5.994, -4.139], "HSE06": [-6.424, -3.66]}, "their_places": {"r²SCAN+rVV10": ["0.13 of the way from Γ to K, with 49% and 51% on the layers from the bottom", "M, with 49% and 51% on the layers from the bottom"], "rev-vdW-DF2 with spin–orbit coupling": ["0.17 of the way from Γ to K, with 49% and 51% on the layers from the bottom", "Γ, with 51% and 49% on the layers from the bottom"], "HSE06": ["0.13 of the way from Γ to K, with 50% and 50% on the layers from the bottom", "M, with 48% and 52% on the layers from the bottom"]}}, "bridge": {"sites": "midway between the hollows", "energy_over_the_first_hollow_meV_per_cell": {"r²SCAN+rVV10": 20.61, "LDA": 21.92, "HSE06-D3(BJ)": 25.12}, "spacing_A": {"r²SCAN+rVV10": 3.133, "LDA": 2.982}, "upward_force_left_on_the_upper_layer_eV_per_A_per_cell": {"HSE06-D3(BJ)": -0.072}}, "eclipsed": {"sites": "AbbA AbbA", "energy_over_the_first_hollow_meV_per_cell": {"r²SCAN+rVV10": 104.89, "optB86b-vdW": 106.51, "LDA": 97.07, "HSE06-D3(BJ)": 130.18}, "spacing_A": {"r²SCAN+rVV10": 3.618, "rev-vdW-DF2": 3.552, "optB86b-vdW": 3.549, "LDA": 3.511}, "upward_force_left_on_the_upper_layer_eV_per_A_per_cell": {"HSE06-D3(BJ)": -0.074}}}, "sliding_between_the_hollows": {"change_in_the_step_from_the_first_to_the_second_mV": {"r²SCAN+rVV10": 31.0, "rev-vdW-DF2": 46.3, "optB86b-vdW": 45.0, "LDA": 65.1, "HSE06-D3(BJ)": 22.5}, "half_the_change_in_polarisation_pC_per_m": {"r²SCAN+rVV10": 0.137, "rev-vdW-DF2": 0.205, "optB86b-vdW": 0.199, "LDA": 0.288, "HSE06-D3(BJ)": 0.1}, "methods_agree_on_that_change's_sign": "yes", "barrier_from_the_lower_hollow_meV_per_cell": {"r²SCAN+rVV10": 20.61, "LDA": 21.92}, "barrier_from_the_lower_hollow_meV_per_A2": {"r²SCAN+rVV10": 1.861, "LDA": 2.028}, "largest_shear_stress_out_of_the_lower_hollow_MPa": {"r²SCAN+rVV10": 456.0, "optB86b-vdW": 461.0, "LDA": 504.0}}, "lone_wall_between_opposite_domains": {"model": "These are worked out from each method's sliding curve and the layer's stiffness, by the continuum Frenkel–Kontorova model of two flat sheets that share the strain, and not from a cell with a wall in it. A shear wall runs along the slip, and a tensile one across it. The width is the slip over its steepest gradient.", "layer's_C11_and_C12_N_per_m": {"r²SCAN+rVV10": [97.3, 22.9], "rev-vdW-DF2": [85.2, 19.5], "optB86b-vdW": [86.4, 20.1], "LDA": [94.0, 22.5]}, "shear_wall's_energy_eV_per_nm": {"r²SCAN+rVV10": 0.899, "rev-vdW-DF2": 0.86, "optB86b-vdW": 0.864, "LDA": 0.919}, "shear_wall's_width_nm": {"r²SCAN+rVV10": 3.65, "rev-vdW-DF2": 3.43, "optB86b-vdW": 3.42, "LDA": 3.38}, "tensile_wall's_energy_eV_per_nm": {"r²SCAN+rVV10": 1.454, "rev-vdW-DF2": 1.384, "optB86b-vdW": 1.394, "LDA": 1.491}, "tensile_wall's_width_nm": {"r²SCAN+rVV10": 5.9, "rev-vdW-DF2": 5.52, "optB86b-vdW": 5.53, "LDA": 5.48}}, "r²SCAN+rVV10_along_the_long_diagonal": {"shift_from_the_eclipsed_stacking_A": [0.0, 1.032, 2.065, 2.581, 3.097], "energy_meV_per_cell": [104.89, 63.22, 0.0, 11.56, 20.61], "spacing_A": [3.618, 3.361, 3.035, 3.082, 3.133], "potential's_step_mV": [0.0, -1.7, -15.5, -10.5, 0.0]}, "r²SCAN+rVV10_structure_in_the_first_hollow": {"cell_A": [[3.0972, -1.7882, 0.0], [3.0972, 1.7882, 0.0], [0.0, 0.0, 27.0]], "fractional_positions": {"S": "0.0000 0.0000 0.2746; 0.0000 0.0000 0.4438; 0.3333 0.3333 0.5562; 0.3333 0.3333 0.7254", "Ga": "0.3333 0.3333 0.3142; 0.3333 0.3333 0.4042; 0.6667 0.6667 0.5958; 0.6667 0.6667 0.6858"}}, "run_times": ["r²SCAN+rVV10 relaxation in VASP, 3 runs (4 atoms): 155 to 464 s each on 8 vCPUs (AMD EPYC).", "r²SCAN+rVV10 relaxation in VASP, 4 runs (4 to 8 atoms): 309 to 839 s each on 16 vCPUs (AMD EPYC, Intel Xeon).", "r²SCAN+rVV10 relaxation in VASP, 4 runs (8 atoms): 484 to 608 s each on 32 vCPUs (AMD EPYC).", "r²SCAN+rVV10 single point and bands in VASP (8 atoms): 275 s on 32 vCPUs (AMD EPYC).", "r²SCAN+rVV10 single points in VASP (8 atoms): 856 s on 16 vCPUs (AMD EPYC).", "rev-vdW-DF2 relaxation in VASP, 6 runs (4 to 8 atoms): 71 to 405 s each on 8 vCPUs (AMD EPYC, Intel Xeon).", "rev-vdW-DF2 relaxation in VASP, 3 runs (8 atoms): 339 to 532 s each on 16 vCPUs (AMD EPYC).", "rev-vdW-DF2 single point and bands in VASP (8 atoms): 174 s on 16 vCPUs (AMD EPYC).", "rev-vdW-DF2 single point and bands with spin–orbit coupling in VASP (8 atoms): 904 s on 32 vCPUs (AMD EPYC).", "rev-vdW-DF2 single points in VASP (8 atoms): 410 s on 8 vCPUs (Intel Xeon).", "optB86b-vdW relaxation in VASP, 6 runs (4 to 8 atoms): 134 to 353 s each on 8 vCPUs (AMD EPYC, Intel Xeon).", "optB86b-vdW relaxation in VASP, 3 runs (8 atoms): 321 to 389 s each on 16 vCPUs (AMD EPYC, Intel Xeon).", "optB86b-vdW single point and bands in VASP (8 atoms): 139 s on 16 vCPUs (AMD EPYC).", "optB86b-vdW single points in VASP (8 atoms): 585 s on 8 vCPUs (Intel Xeon).", "LDA relaxation in VASP, 6 runs (4 to 8 atoms): 32 to 300 s each on 8 vCPUs (AMD EPYC, Intel Xeon).", "LDA relaxation in VASP, 3 runs (8 atoms): 514 to 666 s each on 16 vCPUs (AMD EPYC).", "LDA single point and bands in VASP (8 atoms): 111 s on 16 vCPUs (Intel Xeon).", "LDA single points in VASP (8 atoms): 520 s on 8 vCPUs (AMD EPYC).", "HSE06-D3(BJ) single point in VASP, 3 runs (8 atoms): 1,202 to 2,895 s each on 32 vCPUs (AMD EPYC).", "r²SCAN+rVV10 single points with spin in VASP (8 atoms): 955 s on 16 vCPUs (AMD EPYC).", "r²SCAN+rVV10 single points of the layers, together and alone, in VASP (8 atoms): 392 s on 16 vCPUs (AMD EPYC)."]}